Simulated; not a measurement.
{"formula": "BaBSe3", "space_group": "C2/m", "property": "relaxed structure and formation energy", "method": {"name": "r²SCAN+rVV10", "program": "dft"}, "notes": ["A learned potential took the relaxation's first steps, and DFT finished it. No distortion of lower symmetry was looked for, except any that an order of spins or orbitals brings, so the crystal may be unstable against one.", "The hull is built from a list of measured and predicted phases of these elements, in the same method. Most of those were relaxed by a learned potential and then loosely by DFT, which in a few left the potential's cell as it was.", "The states at the Fermi level are averaged over about 0.1 eV.", "A label such as Se1 counts that element's sites, in the structure's order.", "The formation energy is relative to bcc Ba, α-rhombohedral B and trigonal Se.", "Our list of phases has no other structure of this formula, so none was compared."], "structure": {"cell": {"a": 12.377, "b": 5.976, "c": 8.582, "beta": 115.36}, "sites": [["Ba", "4i", 0.2002, 0, 0.2211], ["B", "4i", 0.1211, 0, 0.7381], ["Se", "4i", 0.2252, 0, 0.6281], ["Se", "8j", 0.0613, 0.2515, 0.8277]], "relaxed_in": "r²SCAN+rVV10", "before_relaxation": {"source": "a calculated one from the Alexandria database", "space_group": "C2/m", "cell": {"a": 12.718, "b": 5.965, "c": 8.882, "beta": 111.62}, "sites": [["Ba", "4i", 0.1848, 0, 0.2154], ["B", "4i", 0.1321, 0, 0.7467], ["Se", "4i", 0.2328, 0, 0.6315], ["Se", "8j", 0.0724, 0.2518, 0.8372]]}}, "values": {"formation_energy_eV_per_atom": -1.006, "energy_above_hull_meV_per_atom": 108, "cohesive_energy_eV_per_atom": 4.33, "band_gap_eV": 0.0, "states_at_fermi_level_per_eV_per_atom": 0.1, "unenhanced_sommerfeld_coefficient_mJ_per_K2_per_mol_of_atoms": 0.23, "density_g_per_cm3": 4.46, "volume_Å3_per_atom": 28.68, "magnetic_order": "none", "dimensions_of_bonding": 3, "is_polar": false, "nearest_neighbours_Å": {"B–Se": 1.9, "Ba–Se": 3.23}, "neighbours": {"Ba": "9 Se at 3.23 to 3.49 Å", "B": "3 Se (1 at 1.90 and 2 at 1.97 Å)", "Se1": "1 B at 1.90 Å and 3 Ba (2 at 3.23 and 1 at 3.37 Å)", "Se2": "1 B at 1.97 Å and 3 Ba (1 at 3.41, 1 at 3.43 and 1 at 3.49 Å)"}, "shortest_distances_of_other_pairs_Å": {"Ba–B": 3.64}, "lowest_mixture_of_other_formulas": [{"formula": "Ba7B4Se13", "space_group": "C2/c", "share_of_atoms": 0.48, "formation_energy_eV_per_atom": -1.538, "structure_is_from": "the Materials Project"}, {"formula": "Ba2B4Se13", "space_group": "P2_1/c", "share_of_atoms": 0.38, "formation_energy_eV_per_atom": -0.67, "structure_is_from": "the Materials Project"}, {"formula": "BaB2Se4", "space_group": "Cc", "share_of_atoms": 0.14, "formation_energy_eV_per_atom": -0.868, "structure_is_by_analogy": true}], "energy_above_that_mixture_meV_per_atom": 108}, "notes_on_the_results": {"notes": ["Through its 9 Se, Ba shares a face with 1 Ba, edges with 4 Ba and 4 B, and corners with 6 Ba and 1 B. Through its 3 Se, B shares edges with 4 Ba, and a corner with 1 Ba.", "No moments survive from a start with parallel spins."], "on_the_method": {"known_error": "On compounds with a large volume per atom in our tests, it missed measured formation enthalpies by 0.06 eV per atom and volumes by 1.7% on average. Its competing phases and elements may have used any of our builds. Put on one zero, their energies agreed within 0.13 meV per atom in nine of ten, but about one magnetic run in fifty ended in another state."}}, "run_times": {"relaxation_and_ground_state": ["The learned potential PET-MAD, first guess at the structure, which DFT may not use (10 atoms): 10 s on 4 vCPUs (Intel Xeon).", "r²SCAN+rVV10 single point, 2 runs (10 atoms): 13 s (120 k-points, light settings) and 18 s (36 k-points, spin-polarised) on 4 vCPUs (AMD EPYC).", "r²SCAN+rVV10 single point, 2 runs (10 atoms): 8 s (120 k-points, spin-polarised, light settings) and 12 s (384 k-points) on 16 vCPUs (AMD EPYC).", "r²SCAN+rVV10 relaxation (10 atoms, 147 k-points, 7 steps): 20 s on 16 vCPUs (AMD EPYC).", "r²SCAN+rVV10 single point with band energies (10 atoms, 200 k-points, bands at 222 k-points): 17 s on 16 vCPUs (AMD EPYC).", "Together these used 18 vCPU-minutes."]}}